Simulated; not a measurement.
{"formula": "Sc2Zn3Sn", "space_group": "Fmmm", "property": "plasma frequency and Fermi velocity", "method": {"name": "r²SCAN", "program": "The DFT code and BoltzTraP2 26.3.1", "known_error": "In our tests on 28 metals, its plasma frequencies missed the measured ones by 13% in the median and were mostly too high, most of all in the magnets Fe and FeSn, at 1.7 and 2.6 times the measured."}, "notes": ["BoltzTraP2 interpolated the bands from 422 irreducible k-points. The sums over the Fermi surface are at 300 K, without spin–orbit coupling. The plasma frequency is Drude's, unscreened. All electrons are taken to have one mean free path λ, which isn't calculated. Correlations that make electrons heavier are left out.", "These are the figures of the magnetic order that is given, and can change much with that order."], "caution": "The crystal's structure or ground state is in some doubt; see the notes after the results.", "structure": {"cell": {"a": 6.562, "b": 8.847, "c": 15.315}, "sites": [["Sc", "8f", 0.25, 0.25, 0.25], ["Sc", "8g", 0.2439, 0, 0], ["Zn", "8i", 0, 0, 0.1606], ["Zn", "16m", 0, 0.2419, 0.0796], ["Sn", "8i", 0, 0, 0.3345]], "relaxed_in": "r²SCAN", "starting_structure": "a calculated one from the Alexandria database"}, "values": {"plasma_frequency_eV": 3.48, "rms_fermi_velocity_1e5_m_per_s": 3.96, "resistivity_times_mean_free_path_1e-16_ohm_m2": 17.6, "lowest_plasma_frequency_eV": 3.28, "highest_plasma_frequency_eV": 3.6, "resistivity_times_mean_free_path_along_best_axis_1e-16_ohm_m2": 16.1, "resistivity_times_mean_free_path_along_worst_axis_1e-16_ohm_m2": 19.2, "spin_polarisation_of_current_percent": 13}, "ground_state": {"method": "r²SCAN", "program": "dft", "energy_above_hull_meV_per_atom": 12, "magnetic_order": "ferromagnetic"}, "notes_on_the_results": {"notes": ["The plasma frequency is 3.60 eV along b, 3.54 along c and 3.28 along a, with a root mean square of 3.48.", "The resistivity times λ is 16.1 × 10⁻¹⁶ Ω m² along b, 17.6 along c and 19.2 along a, with a harmonic mean of 17.6.", "The mean plasma frequency is 2.61 eV for the majority spin and 2.29 eV for the minority spin, which add in squares. In these sums the two spins have 0.26 and 0.29 states per eV and atom, with root-mean-square velocities of 4.34 and 3.59 × 10⁵ m/s. With one relaxation time, the current's spin polarisation is 13%, in favour of the majority spin.", "The remaining notes are on the crystal's structure and ground state.", "DFT often gives a metal weak moments that the real one lacks, so this one's may not be real."]}, "run_times": {"this_property": ["r²SCAN single point with band energies, 5 runs (12 atoms, 384 k-points, spin-polarised): from 29 s (bands at 70 k-points) to 70 s (bands at 320 k-points) on 16 vCPUs (AMD EPYC), summing to 4.3 min.", "BoltzTraP2, band interpolation and Boltzmann transport, 3 runs (12 atoms): from 3 s (11 bands, 70 irreducible k-points) to 5 s (14 bands, 422 irreducible k-points) on 4 vCPUs (AMD EPYC), summing to 13 s.", "Together these used 69 vCPU-minutes."]}}